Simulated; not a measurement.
{"formula": "NaCl3", "space_group": "Pm-3n", "property": "Bader charges", "method": {"name": "r²SCAN, with Bader's analysis of the density", "program": "our DFT code", "known_error": "In our tests on over 100 crystals, our DFT code's and VASP's mean charges of an element differed by 0.01 e in the median, and by about 0.3 e at most, in perchlorates, where our DFT code's match a calculation with all the electrons."}, "notes": ["A Bader charge is not an oxidation state: in a salt it's usually smaller, and in an alloy it also counts how the atoms share the space.", "Our own script averages the atoms' charges, and gives any maximum of the density on a bond between two like atoms of a non-metal or metalloid to those atoms.", "Electrons between the atoms, as in an electride, count as an atom's unless the density has a maximum there.", "The remaining notes are on the crystal's structure and ground state.", "A real form can lie above another if it is made at high pressure or temperature. DFT can also misrank two forms, as r²SCAN puts rutile above anatase, and hcp Co above bcc.", "Without a U, r²SCAN can turn an insulating oxide or halide with moments into a metal.", "r²SCAN can give a metal moments that are too large, or that the real one lacks, and can choose the wrong order."], "caution": "The crystal's structure or ground state is in some doubt; see the notes after the results.", "structure": {"cell": {"a": 5.461}, "sites": [["Na", "2a", 0, 0, 0], ["Cl", "6c", 0.25, 0, 0.5]], "relaxed_in": "r²SCAN", "starting_structure": "a calculated one from the Materials Project"}, "values": {"mean_charges_e": {"Na": 0.91, "Cl": -0.3}, "mean_basin_volumes_Å3": {"Na": 9.2, "Cl": 24.1}}, "ground_state": {"method": "r²SCAN", "program": "our DFT code", "energy_above_hull_meV_per_atom": 325, "magnetic_order": "ferromagnetic", "kind_of_order_is_decided_in_this_method": false}, "notes_on_the_results": {"notes": ["The remaining notes are on the crystal's structure and ground state.", "Another structure of this formula, one from OQMD in space group R-3m, lies 265 meV per atom below the crystal.", "The magnetic order is undecided, since the lowest states are too close to rank with confidence."]}, "run_times": {"this_property": ["Our DFT code, r²SCAN single point with Bader charges (8 atoms, 9×9×9 k-mesh, spin-polarised): 19 s on 4 vCPUs (Intel Xeon)."]}}